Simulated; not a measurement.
{"formula": "Cd3BeS4", "space_group": "P-43m", "property": "point defect", "of": {"defect": "Al on Be's site"}, "method": {"name": "HSE06 supercell at one k-point, with the atoms held where r²SCAN left them after a search in PBEsol, and corrected for its size", "program": "VASP 6.6.1, with our DFT code for the band gap and the permittivities, and pydefect 0.10.1 for the correction"}, "notes": ["Only the nearest neighbours are listed, so longer bonds may be left out.", "The remaining notes are on the crystal's structure and ground state.", "The gap in r²SCAN is typically 20 to 30% too narrow, by our tests."], "caution": "Some of these results are doubtful; see the notes after them.", "structure": {"cell": {"a": 5.616}, "sites": [["Cd", "3c", 0, 0.5, 0.5], ["Be", "1a", 0, 0, 0], ["S", "4e", 0.2216, 0.2216, 0.2216]], "relaxed_in": "r²SCAN", "starting_structure": "a calculated one from the Alexandria database"}, "values": {"host_band_gap_eV": 2.76, "stable_charges": [1, 0], "transition_levels": [{"charges": "+1/0", "above_valence_band_eV": 2.72, "below_conduction_band_eV": 0.04, "kind": "shallow donor"}]}, "ground_state": {"method": "r²SCAN", "program": "our DFT code", "energy_above_hull_meV_per_atom": 51, "magnetic_order": "none"}, "notes_on_the_results": {"notes": ["Charges from +1 to −3 were calculated, in a supercell of 48 atoms whose images lie 9.7 Å apart. There, at one mean-value k-point, away from Γ, VASP relaxed 17 defect structures with PBEsol, and then, with r²SCAN, the best at each charge that the defect held. A relaxation stops, often at its first step in the second functional, once it is predicted to gain under 4 meV more in the first or 8 meV in the second, and that gain is counted. One that runs out of steps may have up to 50 meV left. The size correction (after Kumagai and Oba) uses a static permittivity of 9.0.", "VASP then ran HSE06 on two of the defect's structures and on the perfect cell, with the atoms held. Those are the states that were stable in r²SCAN or might become so, and the hybrid hasn't tested any other charge. The valence-band top is the perfect cell's highest level, moved by r²SCAN's step from its k-point to the true top, and the gap of 2.8 eV is HSE06's by our DFT code.", "As the Fermi level rises through the gap, the defect's charge goes from +1 to 0. (+1/0) is shallow: no deeper state of its electron was found, and a hydrogen-like model with a calculated band mass of 0.21 free-electron masses binds it by roughly 0.036 eV. No negative state was found to be stable in the gap.", "Counting from the valence-band top, the study from r²SCAN's energies, in the same gap, has (+1/0) shallow, about 0.036 eV from the conduction-band bottom by a hydrogen-like model.", "At a charge of +1, it has 4 S at 2.28 Å, where Be had 4 S at 2.16 Å.", "At a charge of −2 and −3 at least one starting structure didn't settle, or rearranged the whole cell, and is left out.", "A shallow level's depth isn't the hybrid's own, since the model takes its mass and permittivity from the study in r²SCAN. HSE06 often makes so wide a gap too narrow, by a few tenths of an eV or, in the widest, by over 2 eV, so levels may lie further from one edge or both than is given, and one just inside the true gap may be missed."], "on_the_method": {"known_error": "Twenty donors' levels were 0.13 eV from measured ones on average, but the eight deeper than 0.1 eV were 0.3 off and the worst 1.2."}}, "run_times": {"this_property": ["Our DFT code, r²SCAN single point (8 atoms, 54 k-points): 6 s on 4 vCPUs (AMD EPYC).", "Our DFT code, HSE06 single point with band energies (8 atoms, 54 k-points, bands at 2 k-points): 23 s on 16 vCPUs (AMD EPYC).", "Our DFT code, r²SCAN single point with band energies (8 atoms, 5×5×5 k-mesh, bands at 4 k-points): 6 s on 4 vCPUs (AMD EPYC).", "Our DFT code, r²SCAN DFPT Γ-point phonons, permittivity and Born charges with their ground state (8 atoms, 5×5×5 k-mesh, further k-points of its own for the field's response): 24 s on 16 vCPUs (AMD EPYC).", "pydefect, finite-size charge corrections, 19 runs: 2 to 3 s each on 4 vCPUs (AMD EPYC), summing to 43 s.", "Its runs, timed or not, include those on the perfect crystal, and the semilocal search for the defect's structures."]}}